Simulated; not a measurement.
{"formula": "Cr2S3", "space_group": "P-1", "property": "relaxed structure and formation energy", "method": {"name": "r²SCAN", "program": "dft", "known_error": "On compounds other than oxides and halides in our tests, it missed measured formation enthalpies by 0.06 eV per atom and volumes by 1.6% on average. Its competing phases and elements may have used any of our builds. Put on one zero, their energies agreed within 0.13 meV per atom in nine of ten, but about one magnetic run in fifty ended in another state."}, "notes": ["A learned potential took the relaxation's first steps, and DFT finished it. No distortion of lower symmetry was looked for, except any that an order of spins or orbitals brings, so the crystal may be unstable against one.", "The hull is built from a list of measured and predicted phases of these elements, in the same method. Most of those were relaxed by a learned potential and then loosely by DFT, which in a few left the potential's cell as it was.", "In our tests the cohesive energies of 22 transition metals missed by 0.4 eV per atom on average, and a compound carries its elements' errors in proportion.", "A label such as Cr1 counts that element's sites, in the structure's order.", "The formation energy is relative to antiferromagnetic bcc Cr and orthorhombic S₈.", "r²SCAN can choose the wrong magnetic order, or give one to a crystal that really has none."], "caution": "Some of these results are doubtful; see the notes after them.", "structure": {"cell": {"a": 6.533, "b": 6.896, "c": 8.126, "alpha": 90.56, "beta": 104.48, "gamma": 105}, "sites": [["Cr", "2i", -0.0022, 0.2568, 0.4774], ["Cr", "2i", 0.3149, 0.0678, 0.8399], ["Cr", "2i", 0.3231, 0.5933, 0.8255], ["Cr", "2i", 0.3281, 0.826, 0.3243], ["S", "2i", 0.0532, 0.7605, 0.8155], ["S", "2i", 0.0582, 0.2689, 0.7872], ["S", "2i", 0.2722, 0.57, 0.5233], ["S", "2i", 0.2756, 0.0652, 0.527], ["S", "2i", 0.3976, 0.0941, 0.1414], ["S", "2i", 0.4114, 0.6093, 0.1334]], "relaxed_in": "r²SCAN", "before_relaxation": {"source": "a guess, made by putting other elements into another crystal's structure, and relaxing or resizing it with learned potentials", "space_group": "P-1", "cell": {"a": 6.531, "b": 6.944, "c": 8.173, "alpha": 90.55, "beta": 103.78, "gamma": 105.07}, "sites": [["Cr", "2i", 0.0171, 0.2607, 0.4798], ["Cr", "2i", 0.3047, 0.0647, 0.8445], ["Cr", "2i", 0.324, 0.5918, 0.8281], ["Cr", "2i", 0.3299, 0.8259, 0.3249], ["S", "2i", 0.0506, 0.7555, 0.8124], ["S", "2i", 0.0559, 0.269, 0.7881], ["S", "2i", 0.2682, 0.5786, 0.5275], ["S", "2i", 0.2754, 0.0596, 0.531], ["S", "2i", 0.4024, 0.0922, 0.142], ["S", "2i", 0.415, 0.6136, 0.1335]]}}, "values": {"formation_energy_eV_per_atom": -1.028, "energy_above_hull_meV_per_atom": 16, "cohesive_energy_eV_per_atom": 4.2, "band_gap_eV": 0.84, "gap_is_direct": false, "least_direct_gap_eV": 0.95, "density_g_per_cm3": 3.9, "volume_Å3_per_atom": 17.07, "magnetic_order": "antiferromagnetic", "kind_of_order_is_decided_in_this_method": true, "net_moment_μB_per_formula_unit": 0.0, "dimensions_of_bonding": 3, "is_polar": false, "nearest_neighbours_Å": {"Cr–S": 2.32}, "neighbours": {"Cr1 and Cr2": "6 S at 2.32 to 2.49 Å and 1 Cr at 2.91 to 2.93 Å [CrS₆ octahedron, angles 84 to 98°]", "Cr3": "6 S at 2.33 to 2.46 Å [CrS₆ octahedron, angles 83 to 95°]", "Cr4": "6 S at 2.37 to 2.48 Å and 2 Cr at 2.91 and 2.93 Å [CrS₆ octahedron, angles 87 to 98°]", "S1": "3 Cr (2 at 2.32 and 1 at 2.33 Å)", "S2, S3 and S5": "4 Cr at 2.37 to 2.45 Å", "S4": "5 Cr at 2.46 to 2.49 Å", "S6": "4 Cr at 2.39 to 2.46 Å"}, "lowest_mixture_of_other_formulas": [{"formula": "Cr19S30", "space_group": "P-1", "share_of_atoms": 0.7, "formation_energy_eV_per_atom": -0.981, "structure_is_from": "the Materials Project"}, {"formula": "Cr3S4", "space_group": "C2/m", "share_of_atoms": 0.3, "formation_energy_eV_per_atom": -1.019, "structure_is_from": "the Materials Project"}], "energy_above_that_mixture_meV_per_atom": -36}, "measured": ["Measured on Cr2S3 (phase not stated): band gap 0.9 eV (n-type).", "Measured on Cr2S3 (R-3): band gap 0.98 eV (powder, UV-Vis absorption).", "Measured on Cr2S3 (phase not stated): cohesive energy 4.05 eV per atom (heats of formation).", "Measured on Cr2S3 (phase not stated): density 3.77 g/cm³ (292 K).", "Measured on Cr2S3 (phase not stated): formation enthalpy -432.3 kJ/mol (298.15 K)."], "notes_on_the_results": {"notes": ["Through its 6 S, each Cr shares faces with 0 to 2 Cr, edges with 1 to 6 Cr, and corners with 3 to 12 Cr (Cr–S–Cr 127 to 133°).", "The crystal lies 16 meV per atom above another structure of this formula, a measured one (COD 9007441) in space group R-3. That structure has a formation energy of −1.044 eV per atom and 17.2 Å³ per atom, and is listed with 10 atoms in its primitive cell. On its own mesh of k-points, that structure's gap is 0.8 eV in r²SCAN (a full calculation may find another magnetic order, and a gap that differs by about 1 eV).", "Against the structure on which the magnetic orders were first compared, the lowest one's relaxation strains the crystal by up to 1.4% and shifts atoms by up to 0.11 Å.", "The band gap is indirect, from a point near k = (−0.04, 0.01, 0.3) to a point near k = (0.13, 0.33, −0.51). The least direct gap lies at the zone-boundary point k = (0, 0, 0.5). Here k is in the reciprocal axes of the conventional cell.", "Without a U, the gap in r²SCAN of a compound with moments on an open d shell can be several times too narrow."]}, "run_times": {"relaxation_and_ground_state": ["The learned potential PET-OMat, first guess at the structure, which DFT may not use (20 atoms): 11 s on 4 vCPUs (AMD EPYC).", "r²SCAN single point, 67 runs: from 8 s (20 atoms, 60 k-points, light settings) to 39 s (40 atoms, 60 k-points, spin-polarised) on 16 vCPUs, summing to 19 min.", "r²SCAN relaxation, 8 runs (spin-polarised): from 27 s (20 atoms, 60 k-points, 6 steps) to 74 s (40 atoms, 36 k-points, 7 steps) on 16 vCPUs (AMD EPYC), summing to 5.5 min.", "r²SCAN single point with band energies, 3 runs (20 atoms, 120 k-points, spin-polarised): from 73 s (bands at 30 k-points) to 80 s (bands at 106 k-points) on 16 vCPUs (AMD EPYC), summing to 3.8 min.", "Together these used 7.5 vCPU-hours."]}}